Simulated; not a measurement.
{"formula": "Sr2Pt4Sn3Sb", "space_group": "P-4m2", "property": "electric field gradients and quadrupole couplings", "method": {"name": "r²SCAN", "program": "dft", "known_error": "These runs use's own PAW data, which differ from the ground state's."}, "notes": ["The gradients are for atoms at rest. Vzz is the tensor's principal value of largest size. A coupling is the size of eQVzz/h, for the isotope's tabulated quadrupole moment Q (Stone, IAEA, INDC(NDS)-0833, 2021). A site's number counts its element's sites in the structure's order.", "Spin–orbit coupling is left out, which can move the gradients at and beside Pt, Sn and Sb. In our tests it moved some heavy elements' by next to nothing, and Bi's in Bi₂Se₃ by over half."], "caution": "Some of these results are doubtful; see the notes after them.", "values": {"sites": {"Sr": {"Vzz_1e21_V_per_m2": -0.79, "asymmetry": 0.75, "isotope": "87Sr", "quadrupole_coupling_size_MHz": 5.83, "highest_NQR_line_MHz": 0.926}, "Pt1": {"Vzz_1e21_V_per_m2": 8.5, "asymmetry": 0.0, "Vzz_axis": "along c"}, "Pt2": {"Vzz_1e21_V_per_m2": 9.51, "asymmetry": 0.0, "Vzz_axis": "along c"}, "Pt3": {"Vzz_1e21_V_per_m2": -3.73, "asymmetry": 0.82, "Vzz_axis": "along c (towards a neighbouring Sn)"}, "Sn1": {"Vzz_1e21_V_per_m2": -14.8, "asymmetry": 0.0}, "Sn2": {"Vzz_1e21_V_per_m2": -2.95, "asymmetry": 0.07}, "Sb": {"Vzz_1e21_V_per_m2": -15.0, "asymmetry": 0.0, "isotope": "121Sb", "quadrupole_coupling_size_MHz": 196, "highest_NQR_line_MHz": 58.9}}}, "structure": {"cell": {"a": 4.719, "c": 10.474}, "sites": [["Sr", "2g", 0, 0.5, 0.2448], ["Pt", "1a", 0, 0, 0], ["Pt", "1b", 0.5, 0.5, 0], ["Pt", "2g", 0, 0.5, 0.6245], ["Sn", "1c", 0.5, 0.5, 0.5], ["Sn", "2g", 0, 0.5, 0.8786], ["Sb", "1d", 0, 0, 0.5]], "relaxed_in": "r²SCAN", "starting_structure": "a calculated one from the Alexandria database"}, "ground_state": {"method": "r²SCAN", "program": "dft", "energy_above_hull_meV_per_atom": 37, "magnetic_order": "none"}, "notes_on_the_results": {"notes": ["By Löwdin's projections in the DFT code, Pt1's d orbitals hold 9.14 electrons, and dxy + dx²−y² − (dxz + dyz)/2 − dz² is −0.05, with z along the axis of Vzz; Pt2's d orbitals hold 9.14 electrons, and dxy + dx²−y² − (dxz + dyz)/2 − dz² is −0.05, with z along the axis of Vzz; Pt3's d orbitals hold 9.08 electrons, and dxy + dx²−y² − (dxz + dyz)/2 − dz² is −0.08, with z along the axis of Vzz. These counts move charge from anions to cations, so they compare only between sites with like neighbours, and to about 0.03 electron. A positive imbalance makes Vzz more positive, but uneven p orbitals, which aren't counted, often outweigh it.", "The gradient at Pt1, Pt2 and Pt3 is what is left of large parts that cancel.", "At Sr, Sn1, Sn2 and Sb, a coarser mesh of k-points may change the gradient by up to a quarter, or by 0.04 × 10²¹ V/m² where it is small.", "We haven't compared a gradient at Pt1, Pt2 and Pt3 with measurement, so the known error doesn't cover it.", "Where the asymmetry is near 1, Vzz's sign and axis say little."]}, "run_times": {"this_property": ["r²SCAN single point with electric field gradients (10 atoms, 1,690 k-points): 2.2 min on 4 vCPUs (Intel Xeon).", "r²SCAN single point with electric field gradients on a coarser k-mesh as a check (10 atoms, 784 k-points): 2.2 min on 4 vCPUs (Intel Xeon).", "r²SCAN single point (10 atoms, 384 k-points): 52 s on 4 vCPUs (AMD EPYC).", "Together these used 21 vCPU-minutes."]}}